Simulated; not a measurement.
{"material": "amorphous SiO₂/largely crystalline HfO₂ with an oxide layer of 75% Sc and 25% Ag", "family": "dipole layers between amorphous silica and largely crystalline hafnia", "design": {"dopant": "Sc", "codopant": "Ag", "share": 25}, "added_cations_1e14_per_cm2": {"Ag": 1.81, "Sc": 5.44}, "method": "Learned potentials made this structure. NEP89 quenched the two films, and PET-MAD relaxed them, and then, with every mass set to 25 u, melted the middle of the stack at 5000 K, held it at 3200 K for 4.5 ps, cooled it to 1400 K in 9 ps and then to 100 K, and relaxed it. r²SCAN at 500 eV (PAW, Γ point, dipole correction) then relaxed it for up to 12 steps, towards 0.12 eV/Å. Atoms tagged 0 stayed where the potentials put them, and those tagged 2 moved as one body. The undoped stacks' and crystalline oxides' values were calculated beforehand in the DFT code, with the same PAW files. A threshold shift is the vacuum step of a blank, which is the same stack with a layer of HfO₂, less this stack's.", "check_against_measurements": "This method missed its check: for six elements, differences between mean shifts were 0.32 V off, where 0.25 was allowed and predicting no change gives 0.44. That supports a large change's direction, and not its size. The other quantities are unchecked. No measured shift was compared for Ag. Measured with Sc alone, in other stacks: −0.05 V for a whole film of its oxide, with fixed charge taken out (Adachi et al., ECS Transactions 11(4), 157, 2007).", "limits": "There is no silicon channel, gate metal or fixed charge, and the layer was put at the interface by hand. The potentials have no explicit long-range electrostatics. PET-MAD's energies favour large dipoles more than r²SCAN's do, so it probably exaggerates differences between layers. The slab's free faces can set its gap. The melt's height is fixed by an assumed volume for each oxide, which the added thickness mostly repeats.", "note": "This is one small glass. Its step scatters from glass to glass by 0.6 to 1.2 V, depending on the layer, so only the mean of many is a prediction. A state's shares are as the DFT code divides it among the atoms, and another division would give other shares.", "zero_of_the_shifts": "The blank only adds HfO₂ to HfO₂, which should shift nothing, yet its vacuum step lies 0.26 ± 0.05 V from that of the stack with no layer, for an unknown cause. So the zero of these shifts is unsure by about that much, and those from the blank were mostly more negative than the measured ones.", "threshold_shift_of_all_cells_V": {"mean": -0.388, "standard_error": 0.074, "cells": 125, "mean_from_the_stack_with_no_layer": -0.122}, "r2SCAN": {"vacuum_step_hafnia_less_silica_eV": -1.053, "slab_gap_eV": 3.776, "highest_filled_state_shares": {"O": 0.62, "Si": 0.0, "Hf": 0.03, "Sc": 0.02, "Ag": 0.34}, "lowest_empty_state_shares": {"O": 0.47, "Si": 0.04, "Hf": 0.16, "Sc": 0.09, "Ag": 0.24}, "threshold_shift_V": 0.256, "largest_force_left_eV_per_angstrom": 0.596, "dopants": {"Ag": {"effective_coordination_number": 3.89, "oxygen_bond_angstrom": 2.411, "share_of_its_oxygens_on_Si": 0.6, "share_of_its_oxygens_on_Hf": 0.6}, "Sc": {"effective_coordination_number": 5.04, "oxygen_bond_angstrom": 2.079, "share_of_its_oxygens_on_Si": 0.08, "share_of_its_oxygens_on_Hf": 0.96}}, "Si_O_Si_bridges": 43, "oxygens_on_one_Si": 10, "O_O_bonds": 0}, "structure_from_the_learned_potentials": {"cell_angstrom": [10.5, 10.5, 28.0], "elements": "O Si O O Si O O O Si O O O Si Si O O Si O O Si Si Si O O O O O O O Si Si O O Si O Si Si O Si O O O O O O O Si O O Si O Si O Si O Si O O O Si O O O Si O O Si Si O O O O O O Hf O O Hf O Hf O Hf O O Hf O O O O O O Hf O O Hf Hf O O Hf O Hf O O O O O O Hf Hf Hf O Hf O Hf Hf O Hf O O O O Hf O O O Hf Hf O O Hf O O O Hf O O Hf O O O Hf O O O O Sc Sc O Sc O Ag Ag O Sc O O O Sc Sc O O O", "tags": "111010011110011110000000011011011100110100001000111110100110100100001011222122221211212122112121111122112111112221121122112212211222121112221221111111111111111111", "positions_angstrom": [[0.554, 9.123, 12.153], [9.428, 9.183, 12.146], [5.864, 6.02, 9.031], [5.727, 4.44, 7.175], [1.999, 0.65, 15.488], [9.86, 3.636, 5.776], [4.069, 10.345, 7.514], [7.392, 7.631, 10.071], [0.84, 2.066, 11.591], [6.861, 3.826, 9.535], [6.99, 3.741, 17.38], [3.89, 1.062, 5.172], [5.192, 7.603, 5.96], [6.116, 0.815, 10.719], [0.434, 5.636, 9.988], [3.111, 5.969, 9.154], [1.555, 6.482, 9.192], [2.062, 2.992, 5.524], [9.553, 6.292, 5.934], [6.739, 4.906, 8.333], [4.602, 10.347, 5.969], [10.162, 10.208, 6.402], [0.714, 2.523, 7.712], [4.682, 3.587, 5.088], [3.867, 2.398, 7.43], [8.727, 7.987, 13.01], [2.236, 1.466, 12.16], [0.279, 1.008, 5.604], [8.908, 2.292, 8.992], [8.424, 8.582, 9.26], [3.622, 2.554, 5.811], [1.588, 7.934, 9.95], [4.814, 1.147, 11.713], [6.023, 8.142, 10.829], [6.201, 0.14, 6.137], [4.479, 6.776, 8.804], [1.895, 8.466, 11.48], [0.501, 1.334, 10.17], [4.22, 1.172, 8.456], [3.175, 1.115, 9.688], [7.399, 4.626, 5.2], [4.439, 8.884, 5.262], [8.222, 4.952, 7.647], [5.248, 6.187, 5.165], [5.673, 1.168, 9.193], [1.017, 6.368, 7.641], [5.783, 4.693, 5.583], [9.318, 7.638, 8.269], [10.403, 5.528, 12.609], [10.497, 4.719, 11.232], [3.055, 9.602, 11.413], [3.286, 0.673, 11.247], [8.837, 10.313, 13.213], [8.778, 4.847, 6.1], [6.334, 9.752, 11.026], [7.301, 9.563, 6.639], [8.658, 9.953, 5.861], [1.158, 3.611, 11.253], [2.371, 7.285, 12.461], [10.303, 7.266, 7.025], [7.353, 1.804, 11.093], [10.142, 0.188, 7.956], [4.367, 7.405, 7.33], [8.06, 2.978, 10.174], [7.586, 9.566, 8.242], [0.325, 8.695, 6.371], [10.347, 1.604, 8.723], [0.586, 2.57, 6.096], [8.995, 4.05, 10.992], [6.732, 8.081, 6.237], [9.136, 9.349, 10.524], [4.716, 8.002, 9.867], [8.818, 9.478, 20.898], [5.318, 6.755, 21.097], [1.819, 8.229, 22.483], [5.356, 4.881, 14.29], [3.56, 1.833, 22.907], [0.065, 0.393, 21.377], [5.311, 4.226, 20.9], [0.065, 5.642, 21.384], [5.486, 5.739, 17.159], [5.32, 8.228, 22.488], [3.648, 5.448, 19.276], [1.812, 5.895, 17.278], [7.066, 0.391, 21.384], [3.29, 8.333, 18.405], [7.064, 1.831, 22.912], [8.493, 8.493, 16.739], [0.068, 9.524, 22.85], [1.816, 6.754, 21.095], [0.322, 7.209, 15.202], [9.265, 1.524, 14.347], [1.815, 1.505, 21.091], [7.132, 6.703, 15.171], [8.812, 2.978, 22.488], [1.705, 9.562, 18.774], [3.496, 0.288, 19.279], [5.735, 2.686, 15.568], [8.83, 9.426, 18.738], [2.895, 2.009, 15.67], [1.812, 2.977, 22.484], [7.071, 9.524, 22.86], [5.287, 2.318, 18.59], [0.173, 8.269, 18.35], [3.568, 7.085, 22.907], [1.839, 2.529, 18.499], [3.683, 3.874, 17.31], [5.346, 4.298, 18.67], [1.315, 6.277, 13.83], [6.97, 4.394, 15.461], [0.064, 1.83, 22.908], [3.566, 5.642, 21.382], [8.817, 6.755, 21.096], [3.506, 1.749, 17.729], [1.916, 4.44, 18.721], [8.815, 1.508, 21.095], [7.988, 8.95, 14.79], [0.023, 5.099, 19.14], [3.57, 9.527, 22.858], [0.069, 7.082, 22.911], [8.744, 2.297, 18.164], [8.714, 4.154, 18.68], [5.323, 9.476, 20.902], [5.316, 1.504, 21.098], [7.07, 5.348, 19.272], [8.819, 8.228, 22.485], [7.065, 5.64, 21.385], [8.757, 5.602, 17.133], [7.503, 7.99, 19.098], [3.565, 0.391, 21.381], [7.056, 4.273, 22.861], [1.822, 9.476, 20.897], [5.573, 8.305, 17.196], [5.312, 2.979, 22.486], [7.128, 0.129, 18.94], [10.487, 0.102, 19.303], [7.143, 6.961, 17.465], [8.806, 4.228, 20.904], [7.07, 7.081, 22.912], [1.812, 4.226, 20.901], [4.512, 9.344, 15.658], [0.058, 4.273, 22.858], [3.561, 4.276, 22.858], [7.987, 0.411, 15.56], [10.14, 2.005, 12.613], [3.82, 3.79, 15.267], [5.229, 9.555, 18.757], [0.484, 0.956, 15.099], [10.498, 6.748, 17.062], [2.079, 0.083, 17.041], [7.928, 5.956, 12.31], [5.398, 1.559, 13.831], [4.957, 0.283, 17.017], [6.946, 1.652, 17.361], [5.86, 7.278, 12.168], [2.945, 10.14, 14.65], [3.862, 7.437, 15.353], [5.408, 6.848, 14.074], [3.68, 6.741, 17.332], [6.021, 9.084, 14.418], [2.376, 4.806, 14.445], [8.39, 3.315, 14.651]]}, "structure_after_r2SCAN": {"cell_angstrom": [10.5, 10.5, 28.0], "elements": "O Si O O Si O O O Si O O O Si Si O O Si O O Si Si Si O O O O O O O Si Si O O Si O Si Si O Si O O O O O O O Si O O Si O Si O Si O Si O O O Si O O O Si O O Si Si O O O O O O Hf O O Hf O Hf O Hf O O Hf O O O O O O Hf O O Hf Hf O O Hf O Hf O O O O O O Hf Hf Hf O Hf O Hf Hf O Hf O O O O Hf O O O Hf Hf O O Hf O O O Hf O O Hf O O O Hf O O O O Sc Sc O Sc O Ag Ag O Sc O O O Sc Sc O O O", "tags": "111010011110011110000000011011011100110100001000111110100110100100001011222122221211212122112121111122112111112221121122112212211222121112221221111111111111111111", "positions_angstrom": [[0.588, 9.05, 12.104], [9.467, 9.109, 12.053], [5.859, 6.017, 9.031], [5.727, 4.44, 7.175], [2.093, 0.518, 15.036], [9.86, 3.636, 5.776], [4.069, 10.345, 7.514], [7.399, 7.65, 10.024], [0.848, 2.025, 11.503], [6.893, 3.85, 9.549], [7.112, 3.542, 17.119], [3.89, 1.062, 5.172], [5.192, 7.603, 5.96], [6.108, 0.865, 10.706], [0.454, 5.688, 10.01], [3.117, 5.972, 9.164], [1.566, 6.503, 9.179], [2.062, 2.992, 5.524], [9.553, 6.292, 5.934], [6.739, 4.906, 8.333], [4.602, 10.347, 5.969], [10.162, 10.208, 6.402], [0.714, 2.523, 7.712], [4.682, 3.587, 5.088], [3.867, 2.398, 7.43], [8.715, 7.897, 12.836], [2.226, 1.453, 12.148], [0.279, 1.008, 5.604], [8.94, 2.322, 9.046], [8.44, 8.592, 9.234], [3.622, 2.554, 5.811], [1.59, 8.001, 9.821], [4.811, 1.171, 11.687], [6.038, 8.197, 10.749], [6.201, 0.14, 6.137], [4.479, 6.776, 8.804], [1.929, 8.473, 11.361], [0.556, 1.239, 10.114], [4.22, 1.172, 8.456], [3.178, 1.177, 9.676], [7.399, 4.626, 5.2], [4.439, 8.884, 5.262], [8.222, 4.952, 7.647], [5.248, 6.187, 5.165], [5.684, 1.193, 9.169], [1.017, 6.368, 7.641], [5.783, 4.693, 5.583], [9.318, 7.638, 8.269], [10.643, 5.496, 12.643], [10.57, 4.733, 11.246], [3.062, 9.626, 11.302], [3.301, 0.696, 11.223], [8.804, 10.22, 13.08], [8.778, 4.847, 6.1], [6.362, 9.795, 10.989], [7.301, 9.563, 6.639], [8.658, 9.953, 5.861], [1.154, 3.552, 11.108], [2.486, 7.231, 12.205], [10.303, 7.266, 7.025], [7.348, 1.845, 11.106], [10.142, 0.188, 7.956], [4.367, 7.405, 7.33], [8.089, 3.02, 10.22], [7.586, 9.566, 8.242], [0.325, 8.695, 6.371], [10.347, 1.604, 8.723], [0.586, 2.57, 6.096], [9.017, 4.117, 11.023], [6.732, 8.081, 6.237], [9.186, 9.354, 10.455], [4.73, 8.052, 9.797], [8.93, 9.326, 20.454], [5.431, 6.603, 20.653], [1.931, 8.077, 22.039], [5.597, 4.734, 13.877], [3.672, 1.681, 22.463], [0.177, 0.24, 20.933], [5.424, 4.073, 20.456], [0.177, 5.489, 20.94], [5.623, 5.441, 16.624], [5.433, 8.076, 22.043], [3.728, 5.312, 18.814], [1.843, 5.547, 16.804], [7.178, 0.239, 20.94], [3.059, 8.173, 17.344], [7.176, 1.678, 22.468], [8.543, 8.345, 16.436], [0.181, 9.372, 22.406], [1.928, 6.602, 20.651], [0.531, 7.172, 15.018], [9.303, 1.403, 14.198], [1.927, 1.353, 20.647], [7.19, 6.704, 14.884], [8.925, 2.825, 22.044], [1.796, 9.426, 18.336], [3.606, 0.018, 18.839], [5.911, 2.555, 15.256], [8.974, 9.265, 18.334], [3.102, 1.795, 15.195], [1.925, 2.825, 22.04], [7.184, 9.372, 22.416], [5.374, 2.127, 18.217], [0.202, 8.075, 18.096], [3.68, 6.933, 22.463], [1.994, 2.287, 18.094], [3.796, 3.686, 16.9], [5.449, 4.093, 18.25], [1.679, 6.255, 13.75], [7.09, 4.274, 15.182], [0.177, 1.678, 22.464], [3.678, 5.49, 20.938], [8.93, 6.603, 20.652], [3.664, 1.546, 17.291], [2.01, 4.189, 18.298], [8.927, 1.356, 20.65], [7.835, 8.803, 14.552], [0.135, 4.952, 18.7], [3.683, 9.375, 22.414], [0.182, 6.93, 22.467], [8.982, 2.172, 17.676], [8.828, 3.989, 18.273], [5.436, 9.323, 20.458], [5.428, 1.352, 20.654], [7.145, 5.28, 18.837], [8.932, 8.076, 22.04], [7.178, 5.488, 20.941], [8.792, 5.431, 16.719], [7.381, 8.005, 18.716], [3.678, 0.239, 20.937], [7.168, 4.121, 22.417], [1.934, 9.324, 20.453], [5.482, 7.94, 16.935], [5.425, 2.827, 22.042], [7.284, 0.077, 18.594], [10.597, -0.015, 18.823], [7.186, 6.794, 17.145], [8.919, 4.075, 20.459], [7.182, 6.929, 22.468], [1.925, 4.074, 20.457], [4.117, 9.034, 15.635], [0.17, 4.121, 22.413], [3.674, 4.124, 22.414], [7.968, 0.305, 15.398], [10.098, 1.943, 12.454], [4.058, 3.552, 14.796], [5.633, 9.386, 18.374], [0.565, 0.871, 14.84], [10.575, 6.552, 16.764], [2.269, -0.039, 16.596], [7.94, 5.872, 12.183], [5.728, 0.817, 13.904], [5.11, 0.04, 16.664], [7.086, 1.497, 16.963], [5.885, 7.312, 12.058], [2.892, 9.872, 14.23], [3.695, 7.086, 14.908], [5.411, 6.71, 13.848], [3.71, 6.335, 16.846], [5.806, 8.952, 14.427], [2.633, 4.612, 14.085], [8.554, 3.212, 14.475]]}, "run_times": ["melt and quench of 2 cells with the learned potential PET-MAD, 64 runs (162 atoms): 1,986 to 4,595 s each on 4 vCPUs (AMD EPYC, Intel Xeon).", "r²SCAN relaxation, 125 runs (162 atoms): 136 to 668 s each on 16 vCPUs (AMD EPYC, Intel Xeon).", "HSE06 single point, 4 runs (162 atoms): 524 to 683 s each on 16 vCPUs (AMD EPYC)."]}